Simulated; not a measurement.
{"formula": "Ga2TeSe4", "space_group": "I4/m", "property": "Seebeck coefficient against doping and temperature", "of": {"carriers": "electrons"}, "method": {"name": "Boltzmann equation at a constant relaxation time, on r²SCAN's bands with spin–orbit coupling and without rVV10", "program": "The DFT code and BoltzTraP2 26.3.1", "known_error": "In our only tests with gaps over 1 eV in r²SCAN, on three oxides and TiCoSb, whose gaps reach 2.2 eV, it fell short of all 14 measured coefficients, typically by a third."}, "notes": ["BoltzTraP2 interpolated the bands from 397 k-points that symmetry leaves distinct, and misses further points near the edges by about 1 meV.", "Each mass is that of one parabolic band with as many electrons and the same conductivity or Seebeck coefficient.", "The values without an axis are for grains of all orientations side by side.", "While one sign of carrier conducts, the coefficient depends on how the relaxation time changes with energy, and not on its length. The second set of values has scattering in proportion to the density of states, which in doped crystals missed measurements by more, nearly always falling short, and sometimes had the wrong sign.", "Doping only moves the Fermi level in the static crystal's bands, which is crude at 10²¹ per cm³. Phonon drag and polarons are left out, and whether the crystal can be so doped or so heated isn't calculated.", "The remaining notes are on the crystal's structure and ground state.", "The gap in r²SCAN+rVV10 is typically 20 to 30% too narrow, by our tests."], "caution": "Some of these results are doubtful; see the notes after them.", "structure": {"cell": {"a": 7.509, "c": 6.402}, "sites": [["Ga", "4d", 0, 0.5, 0.25], ["Te", "2a", 0, 0, 0], ["Se", "8h", 0.1769, 0.3329, 0]], "relaxed_in": "r²SCAN+rVV10", "starting_structure": "a calculated one, made by putting other elements into a structure from the Materials Project or the Crystallography Open Database and relaxing it with the learned potential PET-OMat"}, "values": {"net_doping_per_cm3": [1e+18, 1e+19, 1e+20, 1e+21], "seebeck_coefficient_microvolt_per_K": {"300 K": [-515, -321, -154, -63], "600 K": [-645, -448, -260, -112], "900 K": [-714, -516, -322, -148]}, "seebeck_coefficient_with_scattering_by_density_of_states_microvolt_per_K": {"300 K": [-434, -242, -77, -22], "600 K": [-546, -349, -163, -38], "900 K": [-618, -420, -227, -68]}, "seebeck_coefficient_by_axis_microvolt_per_K": {"a": {"300 K": [-515, -321, -155, -64], "600 K": [-646, -449, -262, -114], "900 K": [-716, -519, -324, -150]}, "c": {"300 K": [-516, -321, -153, -61], "600 K": [-640, -443, -255, -105], "900 K": [-707, -509, -315, -140]}}, "conductivity_over_relaxation_time_1e18_per_ohm_m_s": {"300 K": [0.068, 0.67, 6.0, 42], "600 K": [0.051, 0.51, 4.9, 37], "900 K": [0.04, 0.4, 3.9, 31]}, "conductivity_over_relaxation_time_by_axis_1e18_per_ohm_m_s": {"a": {"300 K": [0.078, 0.77, 6.9, 49], "600 K": [0.059, 0.59, 5.6, 43], "900 K": [0.046, 0.46, 4.5, 37]}, "c": {"300 K": [0.049, 0.48, 4.3, 29], "600 K": [0.036, 0.36, 3.4, 25], "900 K": [0.027, 0.27, 2.6, 21]}}, "undoped_seebeck_coefficient_microvolt_per_K": {"900 K": -446}, "undoped_seebeck_coefficient_with_scattering_by_density_of_states_microvolt_per_K": {"900 K": -588}, "undoped_seebeck_coefficient_by_axis_microvolt_per_K": {"a": {"900 K": -540}, "c": {"900 K": -192}}, "undoped_conductivity_over_relaxation_time_1e18_per_ohm_m_s": {"900 K": 0.00026}, "undoped_conductivity_over_relaxation_time_by_axis_1e18_per_ohm_m_s": {"a": {"900 K": 0.00029}, "c": {"900 K": 0.00021}}, "undoped_carriers_of_each_sign_per_cm3": {"900 K": 4600000000000000.0}, "fermi_level_above_the_conduction_band_bottom_eV": {"300 K": [-0.09, -0.03, 0.05, 0.2], "600 K": [-0.25, -0.13, 0.0, 0.17], "900 K": [-0.44, -0.26, -0.08, 0.13]}, "conductivity_mass_in_electron_masses": {"300 K": [0.41, 0.42, 0.47, 0.67], "600 K": [0.55, 0.55, 0.58, 0.76], "900 K": [0.71, 0.71, 0.73, 0.9]}, "seebeck_mass_in_electron_masses": {"300 K": [1.2, 1.2, 1.4, 2.2], "600 K": [1.6, 1.6, 1.7, 2.1], "900 K": [1.8, 1.9, 1.9, 2.0]}, "highest_power_factor_over_relaxation_time_1e10_W_per_m_K2_s": {"300 K": 18, "600 K": 49, "900 K": 70}, "doping_at_that_power_factor_per_cm3": {"300 K": 6e+20, "600 K": 6e+20, "900 K": 8e+20}, "seebeck_coefficient_at_that_power_factor_microvolt_per_K": {"300 K": -83, "600 K": -138, "900 K": -164}, "with_a_coefficient_of_at_least_100_microvolt_per_K": {"highest_power_factor_over_relaxation_time_1e10_W_per_m_K2_s": {"300 K": 18}, "doping_at_that_power_factor_per_cm3": {"300 K": 3e+20}, "seebeck_coefficient_at_that_power_factor_microvolt_per_K": {"300 K": -101}}, "gap_of_these_bands_eV": 1.76}, "ground_state": {"method": "r²SCAN+rVV10", "program": "dft", "energy_above_hull_meV_per_atom": 0, "magnetic_order": "none"}, "notes_on_the_results": {"notes": ["The bands have a gap of 1.76 eV, against a gap of 1.75 eV without spin–orbit coupling.", "Within 0.3 eV of their bottom, the conduction bands have minima at a point near k = (0.28, 0.17, 0) (4 valleys), at the zone-boundary point k = (1, 0, 0) (one valley, 0.01 eV higher), at a point near k = (0.5, 0.5, 0.25) (4 valleys, 0.17 eV higher) and at the zone-boundary point k = (1, 0, 0) (one valley, 0.29 eV higher). Here k is in the reciprocal axes of the conventional cell. Valleys with a barrier of under 15 meV between them count as one.", "The undoped values hang on the gap, and the coefficient above all on the assumption that electrons and holes have the same relaxation time. At 900 K they hold only for a perfect crystal, since a real one's defects can outnumber so few carriers. At 900 K the coefficient can be tens of μV/K off, since the sums count no state over 18 kT from the Fermi level. At 300 and 600 K the gap is too wide for the sums to give them.", "The highest power factor is sought among the dopings of 10¹⁷ to 10²¹ per cm³ that give the coefficient the carriers' own sign, and leave the Fermi level within 0.5 eV of the gap. At 300 K its coefficient is under 100 μV/K in size, so the carriers' own conduction of heat would leave a poor thermoelectric."]}, "run_times": {"this_property": ["r²SCAN single point, 2 runs (7 atoms): 6 s (45 k-points) and 11 s (6×6×6 k-mesh) on 4 vCPUs (AMD EPYC).", "r²SCAN single point with band energies, 3 runs (7 atoms, 45 k-points): from 6 s to 9 s (both of those: bands at 45 k-points) on 4 vCPUs (AMD EPYC), summing to 24 s.", "r²SCAN+SOC single point with band energies, 3 runs (7 atoms, 45 k-points): from 6 s (bands at 36 k-points) to 29 s (bands at 220 k-points) on 16 vCPUs (AMD EPYC), summing to 58 s.", "r²SCAN+SOC single point with band energies (7 atoms, 45 k-points, bands at 12 k-points): 21 s on 4 vCPUs (Intel Xeon).", "BoltzTraP2, band interpolation and Boltzmann transport (7 atoms, 6 bands, 397 irreducible k-points): 17 s on 4 vCPUs (AMD EPYC).", "BoltzTraP2, band interpolation and search for valleys (7 atoms, 6 bands, 397 irreducible k-points): 14 s on 4 vCPUs (AMD EPYC).", "Together these used 22 vCPU-minutes."]}}